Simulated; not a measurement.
{"subject": "Segregation of Ti in place of Co to the coincidence interface of Si-terminated CoSi2(111) with Ti(0001)", "series": ["Guests in place of Co at the coincidence interface of Si-terminated CoSi2(111) with Ti(0001), in which the guest changes", "Ti in place of Co at the interfaces of CoSi2 (fluorite), in which the other material or the faces that meet changes"], "method": "Plane-wave PAW r²SCAN, at a cutoff of 510 eV, with no spin–orbit coupling, zero-point energy or entropy. The periodic cell has 153 sites and one guest for every 0.86 nm² of the interface, 9.9 Å from its images. Its size is fixed, and its second interface, whose atoms are held, is 15.2 Å away across the CoSi2. The learned potential PET-MAD proposed forms at the interface from 30 starts. r²SCAN relaxed 4 of those forms, mostly the likeliest to be lowest. The perfect crystal, in a cell of 96 sites, was searched likewise. Throughout, the perfect crystal included, the guest replaces one Co atom. It may prefer another sort of site, which isn't compared here. A guest beside a vacancy wasn't tried, and a large one may lie lower there. Nor was it tried on the sites of the Ti or inside that, where it may lie lower. Relaxations ran to 0.015 eV/Å, looser than the program's default, on 4 k-points with a Gaussian smearing of 0.25 eV. Each energy is a single point on 30 k-points, at a smearing of 0.15 eV, with a search for lower electronic states, extrapolated to no smearing. In those the program solves a few k-points and interpolates to the rest, which isn't its default, and the search's trials take a coarser mesh. The other cells' meshes are about as dense. The other methods are such single points on r²SCAN's lowest structures, scaled to their own volume of CoSi2: PBEsol (390 eV, lengths × 0.9993) and RPBE (390 eV, lengths × 1.0144). Neighbours are an element's atoms up to 1.25 times as far as its nearest. A segregation energy is a form's energy less that of the guest's lowest form in the perfect crystal, so a negative one means that the interface binds it. The perfect crystal's lowest form was also relaxed in r²SCAN in a cell of 324 sites. That changes its lowest energy by -0.12 eV in r²SCAN, and the segregation energies count from there. PBEsol and RPBE take r²SCAN's change. Whether the guest would dissolve or precipitate isn't tested.", "known_errors": "In our tests on 6 cases at interfaces, twice the area moved the lowest segregation energy by 0.04 eV on average (8% of the mean size, and at most 0.11 eV), and the change in the work of separation by 0.07 eV on average (8% of the mean size, and at most 0.18 eV). Harder searches on other potentials found a form over 0.05 eV lower, in the bulk or at the interface, in none of 20 random cases, and on the faces in 4 of 20. None of those tests had a compound wire or SiO2. ", "lab_check": "Too few measurements could be compared to pass or fail our segregation energies at interfaces. Against the only one, a loosely measured enthalpy at Al's interface with Al₂O₃, r²SCAN bound the guest too weakly, by 57% of the measured size.", "clean_interface": {"method": "r²SCAN", "surface_cells_of_wire_and_partner": [7, 12], "angle_between_their_shortest_lattice_vectors_deg": 10.9, "wire_strain_percent": 0, "partner_principal_strains_percent": [-2.2, -2.2], "wire_thickness_A": 15.2, "partner_thickness_A": 9.3, "wire_atoms_in_a_full_layer": 21, "wire_atoms_added_at_the_interface": 0, "wires_outer_layers": [{"atoms": 21, "spacing_from_the_partners_first_layer_A": 2.54}], "pairs_across_the_interface": {"Co-Ti": {"shortest_A": 2.64, "within_3.43_A": {"pairs_per_nm2": 22.2, "mean_A": 2.83}}, "Si-Ti": {"shortest_A": 2.46, "within_3.25_A": {"pairs_per_nm2": 37.4, "mean_A": 2.69}}}, "a_layer_of_the_wire": "It has 3 planes, over which its values are means. The outermost plane is 1.81 Å from the partner's first layer.", "work_of_separation_J_m2": 4.07, "work_of_parting_one_layer_within_the_wire_J_m2": 3.36, "partner": "Every layer of it has distorted, by 0.51 to 0.93 Å.", "doubts": ["Some of these results are doubtful; see the notes after them."], "found_by": "learned potentials' searches over translations and the number of the wire's formula units, with the lowest forms relaxed in r²SCAN. The orientation and termination were chosen, and the interface was kept sharp.", "notes_on_the_results": {"doubts": ["It has an electronic state 0.18 eV a cell below the one in which it was relaxed."]}}, "doubts": ["Some of these results are doubtful; see the notes after them."], "in_the_perfect_crystal": [{"form": "off its site, with one Co site left empty 2.7 Å away", "r²SCAN": {"site_without_the_guest": {"neighbours": "8 Si at a mean 2.30 Å", "Voronoi_volume_A3": 10.6}, "guest_off_that_site_A": 2.69, "guest_to_neighbours_A": {"Si": [2.46, 2.46, 2.46, 2.46, 2.47, 2.47, 2.47, 2.47], "Co": [2.58, 2.6, 2.61, 2.61, 2.61]}, "guest_Voronoi_volume_A3": 11.0, "largest_move_of_the_host_A": 0.18, "guest_Bader_charge_e": 1.24}}], "at_the_interface": [{"form": "off its site, 3.1 Å from the plane, with one Co site (the tightest) left empty 2.6 Å away", "such_places_per_nm2": 1.17, "r²SCAN": {"site_without_the_guest": {"neighbours": "7 Si at a mean 2.28 Å and 1 Ti at a mean 2.64 Å", "Voronoi_volume_A3": 10.7}, "guest_off_that_site_A": 2.62, "guest_to_neighbours_A": {"Si": [2.44, 2.45, 2.46, 2.48, 2.48, 2.49, 2.49, 2.51], "Co": [2.56, 2.6, 2.61, 2.62, 2.74]}, "guest_Voronoi_volume_A3": 11.2, "largest_move_of_the_host_A": 0.6, "guest_Bader_charge_e": 1.23}}, {"form": "in place of Co, 2.0 Å from the plane (the roomiest site)", "such_places_per_nm2": 3.5, "r²SCAN": {"site_without_the_guest": {"neighbours": "7 Si at a mean 2.33 Å and 3 Ti at a mean 2.81 Å", "Voronoi_volume_A3": 11.0}, "guest_off_that_site_A": 0.86, "guest_to_neighbours_A": {"Si": [2.38, 2.38, 2.48, 2.54, 2.6, 2.64, 2.94], "Co": [3.02, 3.05, 3.23, 3.24], "Ti": [3.13, 3.18, 3.39]}, "guest_Voronoi_volume_A3": 15.0, "largest_move_of_the_host_A": 0.71, "guest_Bader_charge_e": 1.17, "segregation_energy_eV": 0.24}}, {"form": "off its site, 3.0 Å from the plane, with one Co site left empty 2.5 Å away", "such_places_per_nm2": 3.5, "r²SCAN": {"site_without_the_guest": {"neighbours": "7 Si at a mean 2.31 Å and 3 Ti at a mean 2.87 Å", "Voronoi_volume_A3": 10.9}, "guest_off_that_site_A": 2.55, "guest_to_neighbours_A": {"Si": [2.45, 2.47, 2.48, 2.48, 2.5, 2.52, 2.56, 2.59], "Co": [2.51, 2.66, 2.7, 2.71, 2.72]}, "guest_Voronoi_volume_A3": 12.0, "largest_move_of_the_host_A": 0.6, "guest_Bader_charge_e": 1.27, "segregation_energy_eV": 0.48}}], "cohesion": {"method": "The cell is parted between its two materials by 13 Å of vacuum, with a dipole correction, and relaxed. The change in the work of separation is the guest's energy on the faces less that in its lowest form at the interface (Rice and Wang's measure), so a positive one strengthens it and a negative one embrittles it. This is ideal brittle parting, with no plasticity, and it matters only as far as the guest gathers there. r²SCAN relaxed 2 of the potential's forms on the faces. The two materials stay joined at the cell's second interface.", "lab_check": "This sort missed its lab check, of the sign of a guest's effect on adhesion. With the guest in the lowest form that counted on either face, r²SCAN (in some cases r²SCAN+rVV10) had the right sign in 12 of 13 cases where it lowers a measured adhesion, and in 6 of 11 where it raises one (3 of 11 before we found values on oxides' faces unsound, and stopped counting them). With the guest kept on the wire's face those were 9 of 13 and 9 of 11. Most of the measurements are loose, and a bare face can be far more reactive than a real one.", "doubts": ["Some of these results are doubtful; see the notes after them."], "with_the_guest_on_the_face_of_the_wire": {"form": "in place of Co, in the outermost plane of the face of CoSi2", "r²SCAN": {"site_without_the_guest": {"neighbours": "7 Si at a mean 2.29 Å"}, "guest_off_that_site_A": 0.81, "guest_to_neighbours_A": {"Si": [2.52, 2.55, 2.56, 2.57, 2.59, 2.85, 2.86], "Co": [3.29, 3.32, 3.71, 3.91]}, "largest_move_of_the_host_A": 0.99, "guest_Bader_charge_e": 1.25, "change_in_work_function_eV": -0.46, "segregation_energy_eV": -0.38}, "on_another_form": "In PBEsol the change is that of another of r²SCAN's forms there, which lies lower in that method."}, "with_the_guest_on_the_face_of_the_other_material": "No form there counted, so there's no value, though that parting may be the easier one.", "notes_on_the_results": {"doubts": ["In r²SCAN, PBEsol and RPBE, on the faces, the cell without the guest is magnetic, and the guest can change its moments.", "The clean CoSi2 parts more easily within itself, so this isn't where the joint would break, and its own atoms may also gain by staying on the other face."]}}, "structure": {"about": "The lowest form at the interface, relaxed in r²SCAN, in Å, from the guest outwards. The interface is normal to z.", "cell": [[9.396, 3.255, 0.0], [-7.517, 6.51, 0.0], [0.0, 0.0, 24.549]], "atoms": "Ti 0.00 0.00 0.00; Si 2.00 -1.13 0.83; Si -1.99 1.15 -0.83; Si 2.02 1.18 -0.76; Si 0.00 -2.31 -0.91; Si 0.00 0.00 -2.48; Si -1.99 -1.25 0.81; Si 0.05 2.37 0.78; Si 0.06 -0.28 2.49; Co -1.74 1.02 1.57; Co 1.85 -1.07 -1.48; Co 0.02 2.13 -1.51; Co -1.86 -1.10 -1.49; Co 1.84 1.15 1.66; Ti 0.19 2.19 3.51; Si 1.63 -3.20 2.20; Si -3.62 -0.13 2.26; Si -1.72 -3.18 2.28; Si 3.60 -0.06 2.37; Si -3.71 2.13 0.70; Si -1.86 3.22 2.29; Si -3.74 -0.02 -2.32; Si -0.01 4.34 -0.78; Si 3.76 -2.18 -0.77; Si 3.78 2.15 0.76; Si -1.86 3.26 -2.33; Si 3.76 -0.02 -2.31; Si 1.90 3.24 -2.32; Si 1.89 -1.10 -3.84; Si 0.01 2.17 -3.85; Si -1.88 -1.11 -3.85; Si 0.05 -4.36 0.73; Si -3.77 -2.21 -0.74; Si 1.90 -3.25 -2.35; Si -1.90 -3.28 -2.34; Si 1.94 3.44 2.30; Ti -1.71 0.48 4.25; Co -3.78 2.18 -1.57; Co 0.01 -4.38 -1.52; Co 3.81 2.16 -1.54; Co 3.73 -2.26 1.60; Co 0.01 -0.02 -4.66; Co -0.01 4.43 1.59; Ti 1.75 0.17 4.41; Co -3.83 -2.27 1.68; Ti -0.03 -2.17 4.25; Ti -2.82 -1.87 4.25; Ti 2.93 -2.08 4.16; Ti -3.88 2.03 3.37; Ti 3.79 2.22 3.66; Si 5.59 -1.12 0.74; Si -5.61 1.06 -0.76; Si -1.87 1.08 -5.39; Si 3.78 2.16 -3.85; Si -3.76 2.17 -3.87; Si 0.01 -4.36 -3.85; Si 1.90 1.07 -5.40; Co -5.54 1.05 1.61; Si 0.01 -2.19 -5.44; Co -3.74 -0.01 -4.61; Co 1.89 3.24 -4.60; Co -1.87 3.24 -4.61; Co 3.77 -0.01 -4.59; Co 5.63 -1.10 -1.54; Co -1.86 -3.27 -4.62; Co 1.88 -3.25 -4.63; Ti -1.93 2.99 5.05; Ti 0.38 1.37 6.32; Ti -1.18 -0.84 6.48; Ti 5.53 -1.05 3.58; Si 0.02 4.33 -5.38; Si -3.75 -2.18 -5.38; Ti 1.52 -1.74 6.52; Si 3.77 -2.18 -5.38; Si 5.65 -1.10 -3.85; Si 0.01 -0.02 -6.94; Ti 3.91 0.68 6.08; Ti 2.48 3.04 6.15; Ti -4.09 -0.16 6.05; Ti -0.43 -3.64 6.47; Si -5.63 1.08 -5.38; Si 1.91 3.23 -6.91; Si -1.87 3.24 -6.91; Si -3.76 -0.02 -6.91; Si 3.77 0.00 -6.90; Ti -0.16 3.95 6.80; Ti -6.33 1.81 4.32; Ti -2.06 1.99 7.33; Si -1.86 -3.26 -6.92; Si 1.88 -3.26 -6.92; Co -1.89 1.06 -7.68; Co 1.90 1.07 -7.69; Co 0.01 -2.18 -7.76; Ti 4.24 -1.96 6.70; Ti -4.66 2.41 6.30; Ti 2.00 0.15 8.31; Si 0.01 2.14 -8.44; Si -1.88 -1.09 -8.49; Si 1.90 -1.09 -8.49; Co 0.04 4.32 -7.67; Co 3.77 -2.16 -7.67; Co -3.75 -2.17 -7.68; Ti 6.35 -0.27 6.32; Ti -2.83 -1.69 8.39; Ti -0.04 -2.21 8.79; Ti -0.77 0.44 9.04; Ti 8.02 -1.64 4.22; Ti 1.04 2.78 8.83; Si -3.76 2.18 -8.44; Si 3.78 2.16 -8.49; Si 0.02 -4.36 -8.49; Co -5.63 1.07 -7.68; Ti 3.86 2.17 8.55; Ti -3.64 0.94 8.88; Ti 2.86 -2.76 9.03; Ti 4.61 -0.56 8.88; Si -1.92 1.07 -9.91; Si 1.89 1.07 -9.94; Si 5.68 -1.09 -8.44; Si 0.02 -2.18 -10.01; Ti -1.87 3.27 9.87; Ti -6.46 1.62 8.38; Si 0.06 4.28 -9.91; Si 3.80 -2.12 -9.91; Si -3.73 -2.18 -9.94; Co -0.06 2.09 -10.76; Co -1.95 -1.06 -10.86; Co 1.97 -1.04 -10.86; Ti 1.26 -1.26 11.03; Ti -1.40 -1.56 11.03; Ti 3.07 0.70 10.87; Ti 0.59 1.63 11.22; Si 0.01 -0.09 -11.45; Si -5.62 1.09 -9.94; Co -3.77 2.26 -10.76; Ti -4.01 -0.98 10.87; Ti 0.19 -3.71 11.03; Co 3.78 2.16 -10.85; Co 0.03 -4.44 -10.86; Ti 7.58 -1.09 9.11; Si 1.85 3.10 -11.39; Si -1.86 3.25 -11.36; Si -3.85 0.11 -11.39; Si -1.78 -3.23 -11.45; Si 1.83 -3.21 -11.45; Ti -1.93 1.13 11.82; Si 3.93 0.03 -11.39; Ti -4.49 1.93 11.22; Co 5.76 -1.12 -10.76; Ti 0.01 4.24 11.82; Ti 3.85 -2.14 11.82; Ti 5.83 -0.33 11.22; Ti -6.53 0.25 10.87"}, "notes_on_the_results": {"doubts": ["In r²SCAN, at the interface, the cell without the guest is magnetic, which may be an artefact."]}, "run_times": ["relaxations with the learned potential PET-MAD, which propose the guest's sites, 3 runs (96 to 153 atoms): 138 to 261 s each on 16 vCPUs (AMD EPYC).", "r²SCAN relaxation, 12 runs (96 to 153 atoms): 70 to 2,335 s each on 8 vCPUs (AMD EPYC, Intel Xeon).", "r²SCAN single point, with a search for lower electronic states, in the DFT code, 4 runs (96 atoms): 340 to 1,983 s each on 8 vCPUs (AMD EPYC, Intel Xeon).", "PBEsol stresses of the perfect crystal, for its lattice, in the DFT code (3 atoms): 6 s on 16 vCPUs (AMD EPYC).", "PBEsol single point, with a search for lower electronic states, in the DFT code, 2 runs (96 atoms): 176 to 219 s each on 8 vCPUs (AMD EPYC, Intel Xeon).", "RPBE stresses of the perfect crystal, for its lattice, in the DFT code (3 atoms): 6 s on 16 vCPUs (AMD EPYC).", "RPBE single point, with a search for lower electronic states, in the DFT code, 2 runs (96 atoms): 163 to 390 s each on 8 vCPUs (AMD EPYC, Intel Xeon).", "r²SCAN single point, with a search for lower electronic states, in the DFT code (153 atoms): 7,226 s on 16 vCPUs (AMD EPYC).", "r²SCAN single point, with a search for lower electronic states, in the DFT code, 7 runs (153 to 324 atoms): 68 to 325 s each on one H100.", "PBEsol single point, with a search for lower electronic states, in the DFT code, 3 runs (153 atoms): 32 to 43 s each on one H100.", "PBEsol single point, with a search for lower electronic states, in the DFT code, 2 runs (153 atoms): 17 to 31 s each on one H200.", "RPBE single point, with a search for lower electronic states, in the DFT code, 3 runs (153 atoms): 27 to 38 s each on one H100.", "RPBE single point, with a search for lower electronic states, in the DFT code, 2 runs (153 atoms): 24 to 29 s each on one H200.", "r²SCAN relaxation (153 atoms): 25 s on one H200.", "r²SCAN relaxation, 5 runs (153 to 324 atoms): 19 to 53 s each on one H100.", "r²SCAN single point, with a search for lower electronic states, in the DFT code (153 atoms): 63 s on one H200."]}